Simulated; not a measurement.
{"formula": "LiAlO2", "space_group": "P4_12_12", "property": "relaxed structure and ground state", "method": {"name": "RPBE", "program": "dft", "in_general": "The crystal is relaxed with density functional theory in a plane-wave PAW code, using RPBE, a GGA functional, with spin. DFT starts from a learned potential's guess (PET-MAD or PET-OMat) where that lies near the starting structure, and from the starting structure too where the guess goes far. A few collinear magnetic orders are tried wherever a moment survives, and the relaxation keeps the starting symmetry unless such an order lowers it. All this is at 0 K, for perfectly ordered crystals, without zero-point energy, spin–orbit coupling, a Hubbard U or long-range dispersion forces."}, "structure": {"cell": {"a": 5.283, "c": 6.364}, "sites": [["Li", "4a", 0.1859, 0.1859, 0], ["Al", "4a", 0.8227, 0.8227, 0], ["O", "8b", 0.1603, 0.7903, 0.9773]], "relaxed_in": "RPBE", "starting_structure": "a measured one from the Crystallography Open Database", "before_relaxation": {"space_group": "P4_12_12", "cell": {"a": 5.159, "c": 6.27}, "sites": [["Li", "4a", 0.1864, 0.1864, 0], ["Al", "4a", 0.8261, 0.8261, 0], ["O", "8b", 0.1631, 0.7903, 0.9774]]}}, "values": {"volume_Å3_per_atom": 11.1, "density_g_per_cm3": 2.47, "formation_energy_eV_per_atom": -2.582, "band_gap_eV": 4.62, "least_direct_gap_eV": 4.62, "magnetic_order": "none"}, "measured": ["Measured at 345 K: a = 5.159 Å and c = 6.270 Å (Wiedemann et al., Chemistry of Materials, 2016; COD 4002659). The relaxed volume is 6.4% larger. In the measured cell, the relaxed fractional coordinates put every atom within 0.03 Å of its measured place."], "notes_on_the_results": {"notes": ["Relaxed LiAlO₂: space group P4_12_12, 16 atoms in the primitive cell, 11.10 Å³ per atom, 2.47 g/cm³", "Neighbours: Li has 4 O (2 at 1.99 and 2 at 2.10 Å) [LiO₄, with angles of 83, 111 and 122°]. Al has 4 O (2 at 1.78 and 2 at 1.80 Å) [AlO₄ tetrahedron, angles 101 to 112°]. O has 2 Al at 1.78 and 1.80 Å (125° apart) and 2 Li at 1.99 and 2.10 Å. The shortest Li–Al distance is 2.71 Å, Li–Li 3.16 Å and Al–Al 3.18 Å.", "Formation energy: −2.582 eV per atom, from bcc Li (space group Im-3m), fcc Al (space group Fm-3m) and O₂ molecules.", "Magnetism: no moments survive from a start with parallel spins.", "Band gap (RPBE): 4.62 eV, direct, at Γ."]}, "run_times": {"this_calculation": ["RPBE single point, 2 runs (16 atoms): 13 s (200 k-points) and 15 s (64 k-points, spin-polarised) on 4 vCPUs (Intel Xeon).", "RPBE relaxation (16 atoms, 64 k-points, 6 steps): 16 s on 4 vCPUs (Intel Xeon).", "RPBE single point with band energies, 2 runs (16 atoms, 54 k-points): 9 s (bands at 3 k-points) and 20 s (bands at 42 k-points) on 4 vCPUs (Intel Xeon).", "Together these used 4.9 vCPU-minutes."]}}